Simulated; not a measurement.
{"formula": "IrCu8", "space_group": "I4/mmm", "property": "relaxed structure and formation energy", "method": {"name": "r²SCAN", "program": "dft", "known_error": "On alloys and other crystals with few anions or none in our tests, it missed measured formation enthalpies by 0.05 eV per atom and volumes by 1.5% on average. Its competing phases and elements may have used any of our builds. Put on one zero, their energies agreed within 0.13 meV per atom in nine of ten, but about one magnetic run in fifty ended in another state."}, "notes": ["The values with spin–orbit coupling rest on a further run, with no atom moved. All the others leave it out.", "The hull is built from a list of measured and predicted phases of these elements, in the same method. Most of those were relaxed by a learned potential and then loosely by DFT, which in a few left the potential's cell as it was.", "In our tests the cohesive energies of 22 transition metals missed by 0.4 eV per atom on average, and a compound carries its elements' errors in proportion.", "The states at the Fermi level are averaged over about 0.1 eV.", "A label such as Cu1 counts that element's sites, in the structure's order.", "The formation energy is relative to fcc Ir and fcc Cu.", "Our list of phases has no other structure of this formula, so none was compared."], "caution": "Some of these results are doubtful; see the notes after them.", "structure": {"cell": {"a": 7.621, "c": 3.664}, "sites": [["Ir", "2a", 0, 0, 0], ["Cu", "8h", 0.3308, 0.3308, 0], ["Cu", "8i", 0.3364, 0, 0]], "relaxed_in": "r²SCAN", "before_relaxation": {"source": "a calculated one from the Alexandria database", "space_group": "I4/mmm", "cell": {"a": 8.82, "c": 2.845}, "sites": [["Ir", "2a", 0, 0, 0], ["Cu", "8h", 0.3293, 0.3293, 0], ["Cu", "8i", 0.3333, 0, 0]]}}, "values": {"formation_energy_eV_per_atom": 0.043, "energy_above_hull_meV_per_atom": 43, "cohesive_energy_eV_per_atom": 4.21, "band_gap_eV": 0.0, "states_at_fermi_level_per_eV_per_atom": 0.41, "unenhanced_sommerfeld_coefficient_mJ_per_K2_per_mol_of_atoms": 0.97, "density_g_per_cm3": 10.93, "volume_Å3_per_atom": 11.82, "magnetic_order": "none", "formation_energy_with_spin_orbit_eV_per_atom": 0.043, "band_gap_with_spin_orbit_eV": 0.0, "states_at_fermi_level_with_spin_orbit_per_eV_per_atom": 0.44, "dimensions_of_bonding": 3, "is_polar": false, "nearest_neighbours_Å": {"Cu–Cu": 2.49, "Ir–Cu": 2.56}, "neighbours": {"Ir": "12 Cu (4 at 2.56 and 8 at 2.58 Å) [cuboctahedron]", "Cu1": "10 Cu (2 at 2.52, 2 at 2.53 and 6 at 2.58 Å) and 2 Ir at 2.58 Å [cuboctahedron]", "Cu2": "11 Cu at 2.49 to 2.58 Å and 1 Ir at 2.56 Å [cuboctahedron]"}, "shortest_distances_of_other_pairs_Å": {"Ir–Ir": 3.66}, "lowest_mixture_of_other_formulas": [{"formula": "Cu", "share_of_atoms": 0.889}, {"formula": "Ir", "share_of_atoms": 0.111}], "energy_above_that_mixture_meV_per_atom": 43}, "notes_on_the_results": {"notes": ["DFT reaches this structure both by itself and after a learned potential has taken the relaxation's first steps. No distortion of lower symmetry was looked for, except any that an order of spins or orbitals brings, so the crystal may be unstable against one.", "The crystal's relaxation moved far from the starting structure.", "The relaxed crystal is itself among the listed phases, one from Alexandria.", "No lower state came from starting with parallel or opposed spins."]}, "run_times": {"relaxation_and_ground_state": ["The learned potential PET-MAD, first guess at the structure, which DFT may not use (9 atoms): 15 s on 4 vCPUs (AMD EPYC).", "r²SCAN single point, 9 runs: from 9 s (9 atoms, 360 k-points, light settings) to 43 s (18 atoms, 160 k-points, spin-polarised, light settings) on 4 vCPUs (Intel Xeon), summing to 2.7 min.", "r²SCAN single point, 2 runs (18 atoms, spin-polarised, light settings): 19 s (160 k-points) and 23 s (180 k-points) on 16 vCPUs (Intel Xeon).", "r²SCAN relaxation, 5 runs (9 atoms): from 16 s (360 k-points, 7 steps) to 51 s (375 k-points, 15 steps) on 4 vCPUs (Intel Xeon), summing to 2.2 min.", "r²SCAN single point with band energies (9 atoms, 375 k-points, bands at 229 k-points): 10 s on 16 vCPUs (Intel Xeon).", "r²SCAN single point with density of states (9 atoms, 192 k-points, 1,536-point k-mesh for the density of states): 23 s on 4 vCPUs (Intel Xeon).", "r²SCAN+SOC single point with density of states (9 atoms, 192 k-points, 1,536-point k-mesh for the density of states): 29 s on 16 vCPUs (Intel Xeon).", "Together these used 44 vCPU-minutes."]}}